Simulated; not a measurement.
{"formula": "Y3Co4Ge13", "space_group": "Pm-3n", "property": "orbital make-up of the electronic states", "method": {"name": "r²SCAN, with Löwdin's projections of the states", "program": "our DFT code", "known_error": "In our tests on 61 crystals, our DFT code and VASP agreed within 0.05 eV on a centre and 1 point on a share nine times in ten, but another choice of orbitals often changes a share by 10 to 60% of itself, and typically moves a centre by 0.1 eV, or by 0.3 for an early metal's d and 0.7 for a metal's p."}, "notes": ["Our DFT code projects the states on free atoms' orbitals, made orthogonal by Löwdin's method, and our own script averages over energy, so counts and shares are approximate.", "A shell's centre is the mean energy of the middle 80% of its filled states, over all its element's atoms, and its marks are the means around their 10% and 90% points. Its count includes its share of the bonds, so a formally empty shell has one too.", "Energies are from the Fermi level, and states are counted down to −12 eV, or −17 for Y 4d, Ge 4s and Ge 4p. A shell may have gaps between its marks, so its centre is a mean and needn't be a level. Weight in a distant band can pull a mark far out, and the centre too.", "Densities of states are of both spins, and are converged to about 5%, except beside narrow peaks and in dips. Those at the Fermi level are averaged over about 0.1 eV, so beside a steep edge they take in its tail.", "The rest of the states lies in shells that aren't named, such as most elements' outer s, or in no orbital, as between the atoms. Most metals' empty p shells aren't projected on, so their neighbours' counts and shares take in part of that weight.", "The d shell of Y is wide enough to take in part of the neighbours' states, so its weight in the filled states and at the Fermi level can be too high.", "The remaining notes are on the crystal's structure and ground state.", "r²SCAN puts the magnetic metals Cr, Fe and Co too low in energy beside many of their compounds, so one that has been made can seem unstable, most of all where that element is among its competing phases."], "values": {"filled_shells": {"Y 4d": {"electrons_per_atom": 2.2, "centre_eV": -3.63, "lower_mark_eV": -9.2, "upper_mark_eV": -0.8}, "Co 3d": {"electrons_per_atom": 8.0, "centre_eV": -2.14, "lower_mark_eV": -3.8, "upper_mark_eV": -1.0}, "Ge 4s": {"electrons_per_atom": 1.5, "centre_eV": -8.49, "lower_mark_eV": -11.6, "upper_mark_eV": -3.1}, "Ge 4p": {"electrons_per_atom": 2.6, "centre_eV": -3.71, "lower_mark_eV": -8.9, "upper_mark_eV": -0.9}}, "states_at_the_fermi_level_per_eV_per_atom": 0.29, "mean_states_per_eV_per_atom_in_ranges_from_the_fermi_level": {"−1.5 to 0 eV": 0.55, "−0.3 to 0 eV": 0.38, "0 to 0.3 eV": 0.23, "0 to 1.5 eV": 0.45}, "shares_at_the_fermi_level_percent": {"Ge 4p": 46, "Co 3d": 25, "Y 4d": 15, "Ge 4s": 8, "the rest": 6}, "states_at_the_fermi_level_per_eV_per_atom_of_its_element": {"Y 4d": 0.28, "Co 3d": 0.36, "Ge 4s": 0.036, "Ge 4p": 0.21}}, "structure": {"cell": {"a": 8.728}, "sites": [["Y", "6c", 0.25, 0, 0.5], ["Co", "8e", 0.25, 0.25, 0.25], ["Ge", "2a", 0, 0, 0], ["Ge", "24k", 0, 0.1532, 0.3025]], "relaxed_in": "r²SCAN", "starting_structure": "a calculated one from the Materials Project"}, "ground_state": {"method": "r²SCAN", "program": "our DFT code", "energy_above_hull_meV_per_atom": 74, "magnetic_order": "none"}, "notes_on_the_results": {"notes": ["Within 1.5 eV of the Fermi level the density of states, per eV and atom and averaged over about 0.1 eV, is highest (1.18) at −1.25 eV. It stays above half of that from −2.88 to −1.02 eV, which reaches beyond those 1.5 eV. Within 1.5 eV of the Fermi level it is lowest (0.16) at +0.20 eV."]}, "run_times": {"this_property": ["Our DFT code, r²SCAN single point with density of states (40 atoms, 4×4×4 k-mesh, 8×8×8 k-mesh for the density of states): 88 s on 16 vCPUs (AMD EPYC)."]}}